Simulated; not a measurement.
{"material": "amorphous SiO₂/largely crystalline HfO₂ with an oxide layer of 50% Li and 50% Ta", "family": "dipole layers between amorphous silica and largely crystalline hafnia", "design": {"dopant": "Li", "codopant": "Ta", "share": 50}, "added_cations_1e14_per_cm2": {"Li": 3.63, "Ta": 3.63}, "method": "Learned potentials made this structure. NEP89 quenched the two films, and PET-MAD relaxed them, and then, with every mass set to 25 u, melted the middle of the stack at 5000 K, held it at 3200 K for 4.5 ps, cooled it to 1400 K in 9 ps and then to 100 K, and relaxed it. r²SCAN at 500 eV (PAW, Γ point, dipole correction) then relaxed it for up to 12 steps, towards 0.12 eV/Å. Atoms tagged 0 stayed where the potentials put them, and those tagged 2 moved as one body. The undoped stacks' and crystalline oxides' values were calculated beforehand in the DFT code, with the same PAW files. A threshold shift is the vacuum step of a blank, which is the same stack with a layer of HfO₂, less this stack's.", "check_against_measurements": "This method missed its check: for six elements, differences between mean shifts were 0.32 V off, where 0.25 was allowed and predicting no change gives 0.44. That supports a large change's direction, and not its size. The other quantities are unchecked. No measured shift was compared for Li.", "limits": "There is no silicon channel, gate metal or fixed charge, and the layer was put at the interface by hand. The potentials have no explicit long-range electrostatics. PET-MAD's energies favour large dipoles more than r²SCAN's do, so it probably exaggerates differences between layers. The slab's free faces can set its gap. The melt's height is fixed by an assumed volume for each oxide, which the added thickness mostly repeats.", "note": "This is one small glass. Its step scatters from glass to glass by 0.6 to 1.2 V, depending on the layer, so only the mean of many is a prediction. A state's shares are as the DFT code divides it among the atoms, and another division would give other shares.", "zero_of_the_shifts": "The blank only adds HfO₂ to HfO₂, which should shift nothing, yet its vacuum step lies 0.26 ± 0.05 V from that of the stack with no layer, for an unknown cause. So the zero of these shifts is unsure by about that much, and those from the blank were mostly more negative than the measured ones.", "threshold_shift_of_all_cells_V": {"mean": -0.584, "standard_error": 0.069, "cells": 128, "mean_from_the_stack_with_no_layer": -0.319}, "r2SCAN": {"vacuum_step_hafnia_less_silica_eV": -1.313, "slab_gap_eV": 3.947, "highest_filled_state_shares": {"Si": 0.0, "O": 0.95, "Hf": 0.05, "Li": 0.0, "Ta": 0.0}, "lowest_empty_state_shares": {"Si": 0.01, "O": 0.34, "Hf": 0.03, "Li": 0.01, "Ta": 0.6}, "threshold_shift_V": -0.381, "largest_force_left_eV_per_angstrom": 0.443, "dopants": {"Li": {"effective_coordination_number": 3.59, "oxygen_bond_angstrom": 2.026, "share_of_its_oxygens_on_Si": 0.33, "share_of_its_oxygens_on_Hf": 0.67}, "Ta": {"effective_coordination_number": 4.69, "oxygen_bond_angstrom": 1.921, "share_of_its_oxygens_on_Si": 0.42, "share_of_its_oxygens_on_Hf": 0.53}}, "Si_O_Si_bridges": 44, "oxygens_on_one_Si": 8, "O_O_bonds": 0}, "structure_from_the_learned_potentials": {"cell_angstrom": [10.5, 10.5, 29.0], "elements": "Si O O O O O Si O O O O O Si Si O Si O O O Si O O O Si O Si Si Si O O Si Si O Si Si Si O O O Si Si O Si O O Si O O O O O Si O Si O O O O Si O Si O Si O O O O O O O O O O O O O O O Hf Hf O O O O O Hf Hf Hf Hf O O O O O O O Hf O Hf Hf O Hf O Hf Hf O O O O O Hf O O O O O O Hf O O O Hf O O Hf Hf O Hf O O Hf O Hf Hf O Hf O O O O O O Hf Hf O O O O O Li O Ta O Li O Li O O O Ta O Ta Ta Li", "tags": "11011111001111111000010010000111011000100000100000101010101000101110011111122212122121211121221121222221222111211212211212111112221221221112221111111111111111111111", "positions_angstrom": [[4.047, 1.14, 11.423], [2.495, 6.842, 13.426], [5.498, 1.942, 8.001], [5.887, 7.638, 14.177], [5.512, 1.446, 12.034], [3.687, 7.779, 10.127], [2.533, 6.785, 9.643], [1.577, 2.543, 14.599], [8.62, 5.064, 6.902], [3.021, 6.167, 8.208], [0.965, 0.026, 14.999], [8.097, 3.717, 11.127], [5.389, 9.14, 13.623], [9.069, 2.502, 11.646], [4.674, 5.988, 12.33], [9.967, 4.601, 13.145], [7.151, 6.081, 12.128], [2.45, 4.68, 5.999], [6.457, 4.384, 8.23], [3.416, 8.642, 6.463], [3.221, 0.674, 7.641], [8.153, 5.842, 9.558], [1.993, 8.897, 7.258], [6.089, 3.212, 7.179], [8.651, 4.356, 14.029], [8.752, 9.887, 7.524], [2.376, 6.126, 6.693], [6.188, 8.374, 8.014], [5.011, 3.895, 6.176], [4.036, 10.246, 10.582], [3.093, 5.736, 12.375], [4.79, 8.832, 10.582], [9.232, 0.253, 6.224], [8.22, 5.356, 11.119], [2.071, 4.046, 14.379], [0.744, 7.982, 7.785], [3.233, 3.182, 7.994], [9.786, 8.64, 7.696], [1.119, 7.54, 9.32], [7.53, 5.58, 8.018], [8.826, 3.444, 6.803], [0.48, 1.343, 7.842], [0.002, 1.269, 6.282], [3.533, 9.895, 5.432], [2.396, 5.774, 10.904], [3.462, 3.5, 6.395], [7.404, 2.807, 6.331], [4.726, 8.61, 7.396], [8.807, 0.345, 8.843], [3.287, 2.171, 5.488], [6.077, 5.141, 14.503], [3.953, 1.818, 8.543], [10.264, 3.13, 12.551], [2.821, 0.724, 6.035], [2.854, 4.243, 12.974], [9.991, 2.781, 5.875], [9.982, 1.833, 10.478], [9.069, 2.975, 8.345], [5.977, 6.181, 13.267], [6.768, 6.92, 7.595], [9.789, 1.638, 8.902], [0.836, 6.633, 6.855], [6.65, 1.309, 13.192], [7.237, 9.408, 7.35], [5.33, 8.695, 12.071], [3.754, 2.074, 10.129], [2.97, 1.222, 12.639], [3.229, 7.18, 5.782], [1.272, 0.677, 5.521], [9.656, 5.629, 11.916], [8.118, 1.486, 12.481], [6.069, 8.662, 9.598], [1.059, 5.433, 19.253], [9.112, 5.351, 19.984], [9.069, 1.702, 19.841], [10.132, 5.314, 23.519], [2.075, 5.319, 23.558], [7.643, 3.571, 21.75], [2.651, 1.733, 18.13], [0.927, 0.064, 23.138], [9.032, 3.623, 18.19], [10.169, 3.563, 21.561], [2.076, 8.813, 23.558], [6.391, 7.108, 17.766], [4.876, 5.325, 23.5], [0.024, 0.105, 19.474], [3.507, 8.818, 22.023], [0.029, 3.58, 19.46], [2.48, 5.09, 17.781], [3.803, 8.721, 19.886], [4.878, 1.825, 23.501], [1.164, 1.787, 19.668], [10.169, 7.065, 21.562], [4.918, 7.07, 21.541], [1.286, 3.313, 17.7], [9.458, 0.328, 17.684], [8.76, 5.321, 22.046], [8.617, 8.915, 16.29], [8.759, 1.821, 22.045], [0.927, 7.066, 23.14], [7.645, 7.073, 21.75], [6.168, 0.073, 23.133], [4.877, 8.822, 23.497], [2.578, 8.861, 18.202], [0.928, 3.565, 23.14], [2.389, 0.065, 21.74], [4.917, 3.568, 21.545], [6.393, 2.43, 14.343], [8.935, 6.977, 18.123], [6.272, 5.241, 19.557], [6.169, 3.572, 23.133], [8.575, 2.376, 16.021], [6.27, 8.754, 19.684], [7.317, 5.323, 23.563], [6.807, 0.04, 17.915], [2.391, 3.568, 21.743], [10.132, 8.821, 23.517], [7.678, 8.693, 18.192], [6.361, 1.954, 19.442], [2.079, 1.814, 23.558], [6.535, 10.288, 13.801], [6.169, 7.073, 23.13], [3.747, 5.224, 19.85], [1.188, 8.833, 19.795], [5.017, 7.009, 19.394], [7.819, 5.289, 18.262], [3.408, 1.502, 16.006], [3.508, 1.818, 22.026], [7.32, 1.824, 23.568], [7.641, 0.074, 21.751], [5.113, 3.57, 19.449], [7.317, 8.824, 23.564], [3.507, 5.32, 22.025], [5.332, 0.075, 19.443], [2.388, 7.068, 21.738], [8.759, 8.824, 22.044], [9.039, 8.919, 19.807], [3.821, 1.829, 19.858], [3.863, 3.494, 17.849], [4.916, 0.071, 21.544], [10.137, 1.815, 23.514], [10.167, 0.061, 21.559], [10.405, 7.154, 19.484], [7.922, 1.822, 18.013], [6.587, 3.538, 17.26], [0.09, 7.996, 14.936], [0.454, 8.295, 17.616], [2.573, 8.416, 16.064], [3.471, 6.952, 18.002], [6.449, 6.658, 15.852], [3.995, 9.81, 14.177], [1.681, 7.096, 15.168], [1.081, 6.045, 16.614], [9.48, 6.742, 16.236], [2.938, 4.693, 15.593], [0.053, 2.644, 15.989], [0.686, 5.005, 14.168], [3.886, 10.46, 18.069], [8.044, 5.45, 16.244], [10.375, 9.54, 16.364], [1.39, 0.092, 17.712], [7.449, 3.775, 15.381], [2.634, 0.751, 14.512], [4.416, 3.261, 16.006]]}, "structure_after_r2SCAN": {"cell_angstrom": [10.5, 10.5, 29.0], "elements": "Si O O O O O Si O O O O O Si Si O Si O O O Si O O O Si O Si Si Si O O Si Si O Si Si Si O O O Si Si O Si O O Si O O O O O Si O Si O O O O Si O Si O Si O O O O O O O O O O O O O O O Hf Hf O O O O O Hf Hf Hf Hf O O O O O O O Hf O Hf Hf O Hf O Hf Hf O O O O O Hf O O O O O O Hf O O O Hf O O Hf Hf O Hf O O Hf O Hf Hf O Hf O O O O O O Hf Hf O O O O O Li O Ta O Li O Li O O O Ta O Ta Ta Li", "tags": "11011111001111111000010010000111011000100000100000101010101000101110011111122212122121211121221121222221222111211212211212111112221221221112221111111111111111111111", "positions_angstrom": [[4.289, 1.131, 11.347], [2.712, 6.663, 13.385], [5.498, 1.942, 8.001], [6.059, 7.454, 14.092], [5.782, 1.371, 11.91], [3.651, 7.802, 10.129], [2.53, 6.773, 9.638], [1.81, 2.397, 14.596], [8.62, 5.064, 6.902], [3.021, 6.167, 8.208], [1.304, -0.236, 14.668], [8.298, 3.635, 11.06], [5.607, 8.965, 13.537], [9.264, 2.437, 11.632], [4.831, 5.757, 12.234], [10.134, 4.521, 13.04], [7.306, 5.957, 12.097], [2.45, 4.68, 5.999], [6.457, 4.384, 8.23], [3.416, 8.642, 6.463], [3.221, 0.674, 7.641], [8.215, 5.801, 9.531], [1.993, 8.897, 7.258], [6.089, 3.212, 7.179], [8.733, 4.169, 13.737], [8.752, 9.887, 7.524], [2.376, 6.126, 6.693], [6.188, 8.374, 8.014], [5.011, 3.895, 6.176], [4.196, 10.238, 10.526], [3.236, 5.586, 12.285], [4.834, 8.767, 10.556], [9.232, 0.253, 6.224], [8.371, 5.276, 11.066], [2.181, 3.903, 14.271], [0.744, 7.982, 7.785], [3.233, 3.182, 7.994], [9.786, 8.64, 7.696], [1.111, 7.519, 9.321], [7.53, 5.58, 8.018], [8.826, 3.444, 6.803], [0.48, 1.343, 7.842], [0.002, 1.269, 6.282], [3.533, 9.895, 5.432], [2.483, 5.704, 10.854], [3.462, 3.5, 6.395], [7.404, 2.807, 6.331], [4.726, 8.61, 7.396], [8.807, 0.345, 8.843], [3.287, 2.171, 5.488], [6.201, 4.936, 14.449], [3.953, 1.818, 8.543], [10.526, 3.077, 12.438], [2.821, 0.724, 6.035], [2.916, 4.091, 12.846], [9.991, 2.781, 5.875], [10.111, 1.742, 10.447], [9.069, 2.975, 8.345], [6.111, 5.981, 13.204], [6.768, 6.92, 7.595], [9.789, 1.638, 8.902], [0.836, 6.633, 6.855], [6.861, 1.158, 13.117], [7.237, 9.408, 7.35], [5.392, 8.517, 12.016], [3.864, 2.094, 10.13], [3.25, 1.222, 12.585], [3.229, 7.18, 5.782], [1.272, 0.677, 5.521], [9.827, 5.576, 11.834], [8.345, 1.413, 12.488], [6.119, 8.587, 9.596], [1.749, 5.058, 19.314], [9.76, 5.067, 19.64], [9.712, 1.463, 19.541], [10.819, 5.032, 23.213], [2.762, 5.037, 23.253], [8.33, 3.289, 21.445], [3.264, 1.517, 17.881], [1.614, -0.218, 22.833], [9.715, 3.366, 17.792], [10.857, 3.281, 21.256], [2.763, 8.531, 23.253], [6.992, 6.873, 17.534], [5.564, 5.043, 23.194], [0.671, -0.246, 19.107], [4.195, 8.536, 21.718], [0.644, 3.252, 19.201], [3.119, 4.895, 17.842], [4.487, 8.508, 19.578], [5.565, 1.543, 23.196], [1.785, 1.47, 19.4], [10.856, 6.783, 21.257], [5.605, 6.788, 21.236], [1.922, 3.138, 17.533], [10.082, 0.271, 17.313], [9.447, 5.039, 21.741], [8.956, 8.754, 15.981], [9.447, 1.539, 21.74], [1.615, 6.784, 22.835], [8.332, 6.791, 21.445], [6.855, -0.209, 22.828], [5.564, 8.541, 23.192], [3.233, 8.654, 17.916], [1.616, 3.283, 22.835], [3.076, -0.217, 21.435], [5.604, 3.286, 21.24], [6.525, 2.229, 14.304], [9.52, 6.714, 17.771], [6.935, 5.002, 19.335], [6.857, 3.29, 22.828], [8.909, 2.166, 15.698], [6.936, 8.501, 19.47], [8.004, 5.041, 23.257], [7.47, -0.213, 17.704], [3.079, 3.286, 21.438], [10.82, 8.54, 23.212], [8.284, 8.412, 17.982], [7.016, 1.68, 19.245], [2.766, 1.533, 23.252], [6.773, 10.103, 13.63], [6.857, 6.791, 22.825], [4.412, 4.96, 19.561], [1.888, 8.486, 19.482], [5.686, 6.774, 19.135], [8.444, 5.025, 18.007], [3.843, 1.408, 15.771], [4.196, 1.536, 21.721], [8.007, 1.542, 23.263], [8.328, -0.207, 21.446], [5.804, 3.309, 19.107], [8.004, 8.542, 23.258], [4.195, 5.038, 21.72], [5.965, -0.185, 19.167], [3.076, 6.786, 21.433], [9.446, 8.542, 21.739], [9.698, 8.65, 19.519], [4.491, 1.59, 19.55], [4.489, 3.317, 17.538], [5.603, -0.211, 21.239], [10.824, 1.533, 23.209], [10.855, -0.22, 21.254], [11.096, 6.822, 19.053], [8.503, 1.588, 17.798], [7.126, 3.325, 17.208], [0.494, 7.622, 14.934], [0.781, 8.396, 17.454], [3.07, 8.156, 15.859], [4.185, 6.72, 17.729], [6.638, 6.396, 15.745], [4.255, 9.691, 14.089], [2.108, 6.765, 15.227], [1.65, 6.13, 17.053], [9.484, 6.767, 15.742], [3.025, 4.733, 15.417], [0.368, 2.628, 16.08], [0.778, 4.847, 14.174], [4.566, 10.222, 17.746], [8.404, 5.218, 15.971], [10.708, 9.375, 16.026], [2.097, -0.115, 17.44], [7.745, 3.54, 15.224], [2.95, 0.624, 14.368], [4.776, 3.107, 15.596]]}, "run_times": ["melt and quench of 2 cells with the learned potential PET-MAD, 64 runs (164 atoms): 1,994 to 6,087 s each on 4 vCPUs (AMD EPYC, Intel Xeon).", "r²SCAN relaxation, 128 runs (164 atoms): 133 to 857 s each on 16 vCPUs (AMD EPYC, Intel Xeon).", "HSE06 single point, 4 runs (164 atoms): 592 to 781 s each on 16 vCPUs (AMD EPYC, Intel Xeon)."]}